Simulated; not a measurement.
{"material": "amorphous Hf₀.₈Er₀.₂O₁.₉ on InP", "family": "amorphous insulators on silicon, germanium and other cubic channels", "design": {"channel": "InP", "host": "Hf", "guest": "Er", "share": 0.2, "nitrogen": 0}, "what": "one periodic stack of amorphous Hf₀.₈Er₀.₂O₁.₉ and InP(001), with two interfaces", "formula": "Er10Hf40In48O107P40", "method": "A stack is periodic, with two abrupt interfaces on InP(001), and has no native oxide, interlayer, hydrogen or fixed charge. Both of the channel's faces end in In. The insulator has just enough extra anions to take the electrons of the faces' cut bonds. The insulator was melted and quenched between the faces by the learned potential PET-MAD, with every mass set to 25 u, under restraints that keep the channel whole, its back bonds free of anions, the anions apart and the film unpolarised. Then r²SCAN relaxed it for up to about eight steps at one k-point, with the channel's inner planes held, and lined up the two sides by the potentials at their atoms. The insulator's edges are medians over 6 cells of the glass alone, which PET-MAD quenched and r²SCAN relaxed. They are from PBE0 with 1/ε∞ of exact exchange, in one snapshot of PET-MAD's zero-point and 300 K vibrations. The channel's edges are HSE06's at r²SCAN's lattice, with the valence edge raised as spin–orbit coupling raises r²SCAN's. The code is our DFT code, but for the channel's lattice and spin–orbit shift and the glass's ε∞, which are VASP's.", "check_against_measurements": {"summary": "This method failed its check, against internal photoemission from one group on 12 channels and photoemission from seven groups on silicon. Between channels, a change in the insulator's conduction edge over the channel's valence edge was 0.68 eV off (root mean square), where 0.5 was allowed and predicting no change gives 0.70. A change of insulator was 0.69 eV off for electrons, against 0.64, and 0.87 for holes, against 0.92. Without silica, both were about twice as far off as predicting no change. Against internal photoemission, the conduction edges of insulators other than silica lay 0.5 eV too low on silicon, on average, and 0.5 eV too high on germanium. Barriers for holes were 0.7 eV too high on average, and Al₂O₃'s and HfO₂'s on silicon 0.9 to 2.3 eV too high. Nine of the alloy channels weren't compared, SiGe among them. The channel's gap, which the barrier for electrons subtracts, is unchecked, as are the density, the permittivity and the bonds.", "properties": {}}, "known_limit": "Where our DFT code holds a lanthanide's 4f shell in the core, it uses pslibrary's PAW files with an added f projector. That projector was set by agreement with VASP, so a repeat in VASP isn't wholly independent.", "caveats": ["The potential feels no long-range field, and it sets where the ions near the interface end up, and so the interface's dipole. Melting eight pairs again in r²SCAN moved their mean barriers by up to 0.7 eV, and the standard errors leave that out.", "A stack has a gap if r²SCAN gives it over 0.3 eV at its one k-point. The others are averaged in, and the mean is unsound if they are the majority.", "The learned potential treated Er as Y. DFT has Er with its 4f shell in the core, so the edges leave out any 4f levels.", "By our own rule, a cell is partly crystallised if its cations' strongest Bragg peak is over half a perfect crystal's. Glassy ones have 0.15 to 0.4 of it, and some lie between.", "The hybrid's gaps of these glasses can miss those of real films by about 2 eV either way. Silica's is 9.9 eV against a measured 8.9 (Afanas'ev and Stesmans, 2000)."], "this_stack": {"electron_barrier_ev": 3.211, "hole_barrier_ev": 1.696, "r2scan_gap_at_one_k_point_ev": 1.612}, "mean_of_all_stacks": {"electron_barrier_ev": 2.725, "hole_barrier_ev": 2.181, "percent_with_a_gap": 100.0}, "partly_crystallised": false, "strongest_bragg_peak_of_the_cations": 0.237, "mean_atom_of_the_channel_faces": {"bonds_to_insulator_anions": 2.438, "bonds_to_insulator_cations": 0.062, "bonds_along_the_face": 0.0, "share_with_under_four_bonds": 0.062}, "largest_force_left_ev_angstrom": 0.392, "quench_ps": 13.8, "structure_from_learned_potential": {"lattice_angstrom": [[11.81, 0.0, 0.0], [0.0, 11.81, 0.0], [0.0, 0.0, 32.555]], "sites_fractional": [["In", 0.9968, 0.0041, 0.443], ["In", 0.2422, 0.2303, 0.4586], ["In", 0.0319, 0.5238, 0.4402], ["In", 0.2537, 0.7539, 0.4393], ["In", 0.531, 0.0268, 0.4615], ["In", 0.7358, 0.2517, 0.4515], ["In", 0.5173, 0.5192, 0.4495], ["In", 0.7695, 0.7722, 0.4608], ["P", 0.1358, 0.3645, 0.4086], ["P", 0.3832, 0.124, 0.4134], ["P", 0.1247, 0.8796, 0.4011], ["P", 0.3872, 0.6284, 0.4027], ["P", 0.6255, 0.3806, 0.4058], ["P", 0.8674, 0.1346, 0.4055], ["P", 0.6301, 0.8818, 0.4136], ["P", 0.8715, 0.6323, 0.4109], ["In", 0.0001, 0.2515, 0.3619], ["In", 0.259, 0.0082, 0.3623], ["In", 0.9975, 0.749, 0.3608], ["In", 0.2546, 0.5, 0.3618], ["In", 0.4989, 0.2502, 0.3634], ["In", 0.749, 0.0002, 0.3627], ["In", 0.5107, 0.7613, 0.3622], ["In", 0.7528, 0.5026, 0.3622], ["P", 0.125, 0.125, 0.3174], ["P", 0.375, 0.375, 0.3174], ["P", 0.125, 0.625, 0.3174], ["P", 0.375, 0.875, 0.3174], ["P", 0.625, 0.125, 0.3174], ["P", 0.875, 0.375, 0.3174], ["P", 0.625, 0.625, 0.3174], ["P", 0.875, 0.875, 0.3174], ["In", 0.0, 0.0, 0.2721], ["In", 0.25, 0.25, 0.2721], ["In", 0.0, 0.5, 0.2721], ["In", 0.25, 0.75, 0.2721], ["In", 0.5, 0.0, 0.2721], ["In", 0.75, 0.25, 0.2721], ["In", 0.5, 0.5, 0.2721], ["In", 0.75, 0.75, 0.2721], ["P", 0.125, 0.375, 0.2267], ["P", 0.375, 0.125, 0.2267], ["P", 0.125, 0.875, 0.2267], ["P", 0.375, 0.625, 0.2267], ["P", 0.625, 0.375, 0.2267], ["P", 0.875, 0.125, 0.2267], ["P", 0.625, 0.875, 0.2267], ["P", 0.875, 0.625, 0.2267], ["In", 0.0, 0.25, 0.1814], ["In", 0.25, 0.0, 0.1814], ["In", 0.0, 0.75, 0.1814], ["In", 0.25, 0.5, 0.1814], ["In", 0.5, 0.25, 0.1814], ["In", 0.75, 0.0, 0.1814], ["In", 0.5, 0.75, 0.1814], ["In", 0.75, 0.5, 0.1814], ["P", 0.125, 0.125, 0.136], ["P", 0.375, 0.375, 0.136], ["P", 0.125, 0.625, 0.136], ["P", 0.375, 0.875, 0.136], ["P", 0.625, 0.125, 0.136], ["P", 0.875, 0.375, 0.136], ["P", 0.625, 0.625, 0.136], ["P", 0.875, 0.875, 0.136], ["In", 0.0006, 0.9954, 0.0878], ["In", 0.2522, 0.2496, 0.0899], ["In", 0.0004, 0.4995, 0.0914], ["In", 0.2418, 0.757, 0.0897], ["In", 0.4991, 0.0001, 0.0894], ["In", 0.746, 0.2536, 0.0898], ["In", 0.4979, 0.4989, 0.0906], ["In", 0.7517, 0.7526, 0.0893], ["P", 0.1307, 0.3824, 0.0463], ["P", 0.3721, 0.1226, 0.0421], ["P", 0.1231, 0.8746, 0.0382], ["P", 0.367, 0.6241, 0.0466], ["P", 0.6086, 0.3647, 0.0436], ["P", 0.8721, 0.1273, 0.0435], ["P", 0.6211, 0.8702, 0.0417], ["P", 0.8831, 0.6262, 0.0445], ["In", 0.0004, 0.2628, 0.0035], ["In", 0.2359, 0.0225, 0.9892], ["In", 0.0229, 0.7198, 0.9906], ["In", 0.2558, 0.5026, 0.9941], ["In", 0.5054, 0.2203, 0.9894], ["In", 0.7318, 0.0191, 0.9994], ["In", 0.4585, 0.7603, 0.9958], ["In", 0.7407, 0.5003, 0.0082], ["O", 0.2628, 0.7469, 0.5777], ["Er", 0.6441, 0.429, 0.6173], ["O", 0.1509, 0.1336, 0.5929], ["O", 0.0198, 0.3161, 0.8688], ["Hf", 0.3455, 0.772, 0.8329], ["O", 0.1403, 0.603, 0.9549], ["O", 0.6274, 0.116, 0.9573], ["O", 0.6865, 0.4306, 0.8332], ["O", 0.7495, 0.9466, 0.6755], ["Hf", 0.3753, 0.6279, 0.6036], ["O", 0.6152, 0.1632, 0.7077], ["O", 0.4022, 0.0654, 0.8622], ["O", 0.6368, 0.5704, 0.6725], ["O", 0.8427, 0.3738, 0.9839], ["Hf", 0.7463, 0.5093, 0.7854], ["O", 0.786, 0.9464, 0.94], ["O", 0.221, 0.3834, 0.9502], ["Hf", 0.7146, 0.0766, 0.9014], ["O", 0.3189, 0.1561, 0.649], ["O", 0.9745, 0.2224, 0.649], ["O", 0.6887, 0.2825, 0.573], ["O", 0.8759, 0.7579, 0.9561], ["O", 0.0108, 0.0146, 0.8875], ["Hf", 0.1128, 0.5706, 0.6727], ["O", 0.677, 0.427, 0.9284], ["O", 0.7919, 0.6685, 0.8146], ["O", 0.2944, 0.7917, 0.499], ["O", 0.8409, 0.1936, 0.9109], ["O", 0.8115, 0.4328, 0.6524], ["Hf", 0.0971, 0.4436, 0.9108], ["Hf", 0.1288, 0.0741, 0.5337], ["O", 0.0365, 0.6832, 0.5446], ["Hf", 0.8782, 0.8555, 0.6594], ["O", 0.0867, 0.5567, 0.8601], ["O", 0.2479, 0.8805, 0.7193], ["O", 0.4019, 0.6934, 0.7246], ["Hf", 0.146, 0.7932, 0.7617], ["Hf", 0.6472, 0.9802, 0.724], ["Hf", 0.847, 0.2419, 0.549], ["O", 0.3956, 0.2518, 0.7143], ["O", 0.9626, 0.1168, 0.5344], ["O", 0.452, 0.2479, 0.553], ["O", 0.7232, 0.5561, 0.5712], ["O", 0.806, 0.7016, 0.6396], ["O", 0.5093, 0.7903, 0.8245], ["Hf", 0.7576, 0.0678, 0.8059], ["O", 0.457, 0.363, 0.9532], ["Er", 0.878, 0.9442, 0.5418], ["O", 0.1558, 0.1576, 0.7183], ["Hf", 0.3327, 0.1608, 0.5871], ["Hf", 0.5207, 0.4371, 0.8274], ["O", 0.288, 0.9039, 0.6381], ["O", 0.0348, 0.9338, 0.6586], ["O", 0.461, 0.4804, 0.7137], ["Hf", 0.4956, 0.1601, 0.8208], ["Er", 0.113, 0.8353, 0.606], ["O", 0.4809, 0.9896, 0.6919], ["Hf", 0.938, 0.3546, 0.6854], ["O", 0.4463, 0.7328, 0.6421], ["O", 0.1511, 0.3943, 0.7927], ["O", 0.3378, 0.1652, 0.792], ["O", 0.6317, 0.6294, 0.4779], ["O", 0.2398, 0.4059, 0.8757], ["O", 0.7425, 0.88, 0.7868], ["Hf", 0.3586, 0.393, 0.5442], ["O", 0.2662, 0.5379, 0.5525], ["Hf", 0.4839, 0.1445, 0.6676], ["Er", 0.2261, 0.0632, 0.8331], ["O", 0.2372, 0.4181, 0.717], ["O", 0.9715, 0.3385, 0.5709], ["O", 0.2819, 0.6553, 0.8722], ["O", 0.7194, 0.4112, 0.7342], ["O", 0.8859, 0.9025, 0.4754], ["O", 0.3661, 0.4711, 0.795], ["Hf", 0.0848, 0.2864, 0.6092], ["O", 0.429, 0.4424, 0.4937], ["O", 0.1924, 0.1659, 0.8867], ["O", 0.4892, 0.7131, 0.5578], ["O", 0.9623, 0.5234, 0.7014], ["O", 0.8911, 0.1737, 0.8072], ["O", 0.5324, 0.317, 0.6561], ["Hf", 0.594, 0.1399, 0.5523], ["O", 0.7035, 0.7348, 0.8899], ["Hf", 0.5688, 0.3295, 0.7247], ["Hf", 0.0376, 0.1685, 0.909], ["O", 0.0466, 0.6702, 0.6311], ["O", 0.1312, 0.0921, 0.471], ["Hf", 0.254, 0.7337, 0.9273], ["Hf", 0.6635, 0.8334, 0.843], ["O", 0.1127, 0.1757, 0.7952], ["Er", 0.8914, 0.6584, 0.5832], ["Hf", 0.8324, 0.367, 0.9234], ["Er", 0.347, 0.38, 0.6628], ["O", 0.7473, 0.6475, 0.7397], ["O", 0.3249, 0.8605, 0.8867], ["O", 0.0988, 0.8165, 0.9352], ["O", 0.5481, 0.8486, 0.9494], ["Er", 0.9834, 0.1006, 0.7499], ["O", 0.4625, 0.4812, 0.5916], ["O", 0.9076, 0.4678, 0.8071], ["O", 0.2423, 0.2705, 0.5197], ["O", 0.3857, 0.6317, 0.9512], ["O", 0.912, 0.845, 0.5965], ["O", 0.5772, 0.8144, 0.7178], ["O", 0.0074, 0.3227, 0.9426], ["Er", 0.1919, 0.0206, 0.6761], ["O", 0.9129, 0.5072, 0.9015], ["O", 0.6599, 0.1566, 0.8496], ["O", 0.2337, 0.8815, 0.8071], ["O", 0.1727, 0.6534, 0.7213], ["O", 0.3272, 0.8661, 0.9643], ["O", 0.5753, 0.559, 0.78], ["O", 0.4928, 0.5307, 0.8776], ["O", 0.0104, 0.6971, 0.7906], ["O", 0.3802, 0.101, 0.9467], ["Er", 0.3896, 0.8759, 0.5506], ["Hf", 0.9296, 0.6101, 0.8488], ["O", 0.8357, 0.3125, 0.4961], ["Hf", 0.9963, 0.3168, 0.807], ["O", 0.8005, 0.055, 0.7454], ["O", 0.4991, 0.0958, 0.6053], ["O", 0.2677, 0.3253, 0.5992], ["Hf", 0.9502, 0.873, 0.9114], ["O", 0.5398, 0.2992, 0.7832], ["O", 0.1527, 0.6216, 0.4672], ["O", 0.2982, 0.0362, 0.5463], ["Hf", 0.5689, 0.6395, 0.7235], ["Hf", 0.2393, 0.2618, 0.7545], ["O", 0.7538, 0.0801, 0.5545], ["O", 0.0797, 0.9224, 0.5453], ["O", 0.5921, 0.0502, 0.7832], ["O", 0.4604, 0.2968, 0.8583], ["O", 0.6349, 0.6243, 0.9702], ["O", 0.9056, 0.7524, 0.7072], ["O", 0.01, 0.9029, 0.7595], ["O", 0.7645, 0.7673, 0.5293], ["Hf", 0.3177, 0.5537, 0.7422], ["Hf", 0.1902, 0.6674, 0.5272], ["O", 0.9623, 0.291, 0.7408], ["O", 0.086, 0.4072, 0.6531], ["O", 0.7874, 0.9697, 0.857], ["Er", 0.3356, 0.2703, 0.9089], ["Hf", 0.8735, 0.7729, 0.7675], ["Hf", 0.5303, 0.5085, 0.9342], ["Hf", 0.6362, 0.66, 0.5377], ["Hf", 0.8065, 0.5909, 0.6847], ["Hf", 0.2283, 0.5123, 0.8308], ["O", 0.2598, 0.6634, 0.7923], ["O", 0.0952, 0.1234, 0.9671], ["O", 0.5879, 0.9531, 0.883], ["O", 0.6171, 0.1652, 0.4867], ["Hf", 0.4388, 0.9629, 0.9153], ["O", 0.276, 0.5563, 0.6474], ["O", 0.9429, 0.7687, 0.8676], ["Hf", 0.7045, 0.7711, 0.9467], ["Hf", 0.3985, 0.8366, 0.6867], ["O", 0.5248, 0.9857, 0.5235]]}, "structure_after_r2scan": {"lattice_angstrom": [[11.81, 0.0, 0.0], [0.0, 11.81, 0.0], [0.0, 0.0, 32.555]], "sites_fractional": [["In", 0.992, 0.002, 0.4471], ["In", 0.2374, 0.2314, 0.458], ["In", 0.0277, 0.5194, 0.4422], ["In", 0.2442, 0.7457, 0.4418], ["In", 0.529, 0.0267, 0.463], ["In", 0.7338, 0.2491, 0.4535], ["In", 0.5146, 0.5143, 0.4501], ["In", 0.76, 0.7637, 0.4636], ["P", 0.1301, 0.3634, 0.4077], ["P", 0.3803, 0.1222, 0.414], ["P", 0.1213, 0.8792, 0.4039], ["P", 0.3806, 0.6232, 0.4046], ["P", 0.6233, 0.3769, 0.4068], ["P", 0.866, 0.1318, 0.4073], ["P", 0.6276, 0.8809, 0.4146], ["P", 0.871, 0.6315, 0.4117], ["In", 0.9964, 0.2482, 0.3618], ["In", 0.2565, 0.0052, 0.3631], ["In", 0.9968, 0.7484, 0.3617], ["In", 0.2507, 0.4972, 0.3616], ["In", 0.4967, 0.2471, 0.3636], ["In", 0.7471, 0.9978, 0.3637], ["In", 0.5076, 0.7583, 0.3638], ["In", 0.752, 0.502, 0.3631], ["P", 0.125, 0.125, 0.3174], ["P", 0.375, 0.375, 0.3174], ["P", 0.125, 0.625, 0.3174], ["P", 0.375, 0.875, 0.3174], ["P", 0.625, 0.125, 0.3174], ["P", 0.875, 0.375, 0.3174], ["P", 0.625, 0.625, 0.3174], ["P", 0.875, 0.875, 0.3174], ["In", 0.0, 0.0, 0.2721], ["In", 0.25, 0.25, 0.2721], ["In", 0.0, 0.5, 0.2721], ["In", 0.25, 0.75, 0.2721], ["In", 0.5, 0.0, 0.2721], ["In", 0.75, 0.25, 0.2721], ["In", 0.5, 0.5, 0.2721], ["In", 0.75, 0.75, 0.2721], ["P", 0.125, 0.375, 0.2267], ["P", 0.375, 0.125, 0.2267], ["P", 0.125, 0.875, 0.2267], ["P", 0.375, 0.625, 0.2267], ["P", 0.625, 0.375, 0.2267], ["P", 0.875, 0.125, 0.2267], ["P", 0.625, 0.875, 0.2267], ["P", 0.875, 0.625, 0.2267], ["In", 0.0, 0.25, 0.1814], ["In", 0.25, 0.0, 0.1814], ["In", 0.0, 0.75, 0.1814], ["In", 0.25, 0.5, 0.1814], ["In", 0.5, 0.25, 0.1814], ["In", 0.75, 0.0, 0.1814], ["In", 0.5, 0.75, 0.1814], ["In", 0.75, 0.5, 0.1814], ["P", 0.125, 0.125, 0.136], ["P", 0.375, 0.375, 0.136], ["P", 0.125, 0.625, 0.136], ["P", 0.375, 0.875, 0.136], ["P", 0.625, 0.125, 0.136], ["P", 0.875, 0.375, 0.136], ["P", 0.625, 0.625, 0.136], ["P", 0.875, 0.875, 0.136], ["In", 0.0003, 0.9948, 0.0894], ["In", 0.2536, 0.2483, 0.0898], ["In", 0.9997, 0.4994, 0.0908], ["In", 0.2431, 0.7546, 0.0902], ["In", 0.4976, 0.0013, 0.0892], ["In", 0.7469, 0.2536, 0.0899], ["In", 0.4993, 0.4975, 0.0907], ["In", 0.7528, 0.7508, 0.0888], ["P", 0.1347, 0.3838, 0.0475], ["P", 0.3684, 0.1197, 0.0416], ["P", 0.1133, 0.8646, 0.0412], ["P", 0.3677, 0.6225, 0.0477], ["P", 0.606, 0.36, 0.0445], ["P", 0.8772, 0.1275, 0.0461], ["P", 0.6222, 0.8721, 0.0434], ["P", 0.8776, 0.6202, 0.0435], ["In", 0.0058, 0.2613, 0.0057], ["In", 0.2234, 0.0068, 0.9955], ["In", 0.0175, 0.7128, 0.9895], ["In", 0.2597, 0.5007, 0.9943], ["In", 0.5049, 0.2176, 0.9888], ["In", 0.7361, 0.0214, 0.0028], ["In", 0.4612, 0.758, 0.9975], ["In", 0.7352, 0.4932, 0.0059], ["O", 0.2632, 0.7466, 0.5797], ["Er", 0.6492, 0.4218, 0.6217], ["O", 0.1505, 0.1371, 0.5895], ["O", 0.0324, 0.3075, 0.8705], ["Hf", 0.343, 0.7709, 0.8365], ["O", 0.1399, 0.5989, 0.9571], ["O", 0.6408, 0.1239, 0.9617], ["O", 0.6876, 0.4175, 0.8362], ["O", 0.7483, 0.9485, 0.6738], ["Hf", 0.3782, 0.6302, 0.6069], ["O", 0.609, 0.1536, 0.7109], ["O", 0.4071, 0.0531, 0.8602], ["O", 0.6457, 0.5623, 0.6761], ["O", 0.8506, 0.3642, 0.9891], ["Hf", 0.7522, 0.4927, 0.788], ["O", 0.7847, 0.9469, 0.9449], ["O", 0.2252, 0.3782, 0.9515], ["Hf", 0.7186, 0.0791, 0.9046], ["O", 0.312, 0.1252, 0.6498], ["O", 0.9834, 0.2154, 0.6517], ["O", 0.689, 0.2761, 0.5763], ["O", 0.8695, 0.7568, 0.9579], ["O", 0.0179, 0.0107, 0.8916], ["Hf", 0.1178, 0.5647, 0.6778], ["O", 0.6879, 0.4444, 0.9404], ["O", 0.7938, 0.6514, 0.817], ["O", 0.2906, 0.7839, 0.5007], ["O", 0.8447, 0.1947, 0.9136], ["O", 0.8154, 0.4235, 0.6555], ["Hf", 0.1021, 0.4386, 0.9114], ["Hf", 0.125, 0.0542, 0.5361], ["O", 0.037, 0.666, 0.5555], ["Hf", 0.8725, 0.8501, 0.6591], ["O", 0.09, 0.5515, 0.8617], ["O", 0.2426, 0.8812, 0.7239], ["O", 0.4132, 0.6943, 0.7272], ["Hf", 0.1459, 0.7903, 0.7656], ["Hf", 0.6529, 0.976, 0.7243], ["Hf", 0.846, 0.2338, 0.5509], ["O", 0.389, 0.2447, 0.7128], ["O", 0.9599, 0.1047, 0.5362], ["O", 0.4491, 0.2407, 0.553], ["O", 0.7113, 0.5417, 0.573], ["O", 0.8066, 0.6927, 0.6389], ["O", 0.5078, 0.7854, 0.8301], ["Hf", 0.7658, 0.0543, 0.8096], ["O", 0.4598, 0.3678, 0.9548], ["Er", 0.872, 0.9404, 0.5432], ["O", 0.1548, 0.1467, 0.7206], ["Hf", 0.333, 0.1523, 0.5896], ["Hf", 0.5228, 0.4293, 0.829], ["O", 0.27, 0.8811, 0.6441], ["O", 0.0274, 0.9282, 0.6579], ["O", 0.4657, 0.4747, 0.7152], ["Hf", 0.5012, 0.1521, 0.8208], ["Er", 0.1052, 0.8184, 0.6088], ["O", 0.4811, 0.9745, 0.6932], ["Hf", 0.943, 0.3477, 0.6883], ["O", 0.4514, 0.7325, 0.645], ["O", 0.1559, 0.386, 0.7944], ["O", 0.3414, 0.1609, 0.7924], ["O", 0.6296, 0.6329, 0.4725], ["O", 0.248, 0.406, 0.877], ["O", 0.7594, 0.8713, 0.7979], ["Hf", 0.3734, 0.3961, 0.5481], ["O", 0.2746, 0.5364, 0.5553], ["Hf", 0.4769, 0.1357, 0.6712], ["Er", 0.2333, 0.0611, 0.8339], ["O", 0.2432, 0.4184, 0.7185], ["O", 0.9689, 0.3297, 0.5737], ["O", 0.2801, 0.6546, 0.8755], ["O", 0.7252, 0.3888, 0.7381], ["O", 0.878, 0.8976, 0.4783], ["O", 0.3706, 0.47, 0.797], ["Hf", 0.0857, 0.2844, 0.6114], ["O", 0.4908, 0.4836, 0.5127], ["O", 0.204, 0.1587, 0.8898], ["O", 0.4878, 0.707, 0.559], ["O", 0.967, 0.5148, 0.7057], ["O", 0.8997, 0.1596, 0.8097], ["O", 0.535, 0.3083, 0.6586], ["Hf", 0.5928, 0.1368, 0.555], ["O", 0.6974, 0.7313, 0.8943], ["Hf", 0.5727, 0.324, 0.7259], ["Hf", 0.0483, 0.1639, 0.9112], ["O", 0.0497, 0.6731, 0.6415], ["O", 0.1307, 0.0931, 0.4752], ["Hf", 0.25, 0.7356, 0.9294], ["Hf", 0.6599, 0.8314, 0.848], ["O", 0.1177, 0.1671, 0.7973], ["Er", 0.8634, 0.6626, 0.5784], ["Hf", 0.8381, 0.3641, 0.9284], ["Er", 0.3586, 0.388, 0.6638], ["O", 0.7601, 0.6267, 0.7426], ["O", 0.3211, 0.8599, 0.8903], ["O", 0.0917, 0.8135, 0.9379], ["O", 0.5434, 0.8566, 0.9524], ["Er", 0.987, 0.0907, 0.7535], ["O", 0.4643, 0.4784, 0.6016], ["O", 0.9119, 0.4545, 0.8106], ["O", 0.2651, 0.3169, 0.5105], ["O", 0.3842, 0.6309, 0.9531], ["O", 0.9033, 0.8392, 0.5959], ["O", 0.6113, 0.8073, 0.7267], ["O", 0.0117, 0.3197, 0.9446], ["Er", 0.1801, 0.0089, 0.6787], ["O", 0.9189, 0.4996, 0.9042], ["O", 0.6654, 0.1492, 0.8513], ["O", 0.2307, 0.8798, 0.8112], ["O", 0.1798, 0.6511, 0.7252], ["O", 0.3219, 0.8676, 0.968], ["O", 0.582, 0.5488, 0.7816], ["O", 0.4983, 0.5233, 0.8799], ["O", 0.0101, 0.6888, 0.7931], ["O", 0.4045, 0.1125, 0.9445], ["Er", 0.3894, 0.8654, 0.5474], ["Hf", 0.9324, 0.6029, 0.8503], ["O", 0.8351, 0.3066, 0.4985], ["Hf", 0.0028, 0.3062, 0.8088], ["O", 0.8051, 0.0395, 0.7485], ["O", 0.4999, 0.0956, 0.6078], ["O", 0.2781, 0.319, 0.6011], ["Hf", 0.9406, 0.873, 0.9115], ["O", 0.5373, 0.2926, 0.7839], ["O", 0.1437, 0.618, 0.4718], ["O", 0.2958, 0.0261, 0.549], ["Hf", 0.5812, 0.6379, 0.7267], ["Hf", 0.2417, 0.2548, 0.7542], ["O", 0.7515, 0.0738, 0.556], ["O", 0.0723, 0.9047, 0.5466], ["O", 0.6003, 0.0376, 0.7863], ["O", 0.4659, 0.2873, 0.8599], ["O", 0.62, 0.6372, 0.9756], ["O", 0.8951, 0.7526, 0.7086], ["O", 0.0101, 0.8962, 0.7625], ["O", 0.7515, 0.7384, 0.53], ["Hf", 0.3262, 0.5532, 0.7439], ["Hf", 0.1862, 0.6603, 0.5319], ["O", 0.9677, 0.2806, 0.7435], ["O", 0.0893, 0.4035, 0.655], ["O", 0.7984, 0.9672, 0.8654], ["Er", 0.3418, 0.2728, 0.9096], ["Hf", 0.8711, 0.7611, 0.7703], ["Hf", 0.5274, 0.5148, 0.9371], ["Hf", 0.6101, 0.6188, 0.5345], ["Hf", 0.8161, 0.5862, 0.6853], ["Hf", 0.2293, 0.5079, 0.8312], ["O", 0.2643, 0.6612, 0.7954], ["O", 0.0978, 0.12, 0.9708], ["O", 0.5918, 0.9535, 0.8867], ["O", 0.6148, 0.164, 0.4888], ["Hf", 0.4388, 0.9654, 0.9162], ["O", 0.2805, 0.5579, 0.6511], ["O", 0.9407, 0.7606, 0.8703], ["Hf", 0.6994, 0.7757, 0.9503], ["Hf", 0.3852, 0.8326, 0.6879], ["O", 0.5198, 0.9826, 0.5247]]}, "definitions": "The barrier for holes is the channel's valence edge less the insulator's, and that for electrons is the insulator's conduction edge less the channel's. By our own rule, the glass's valence edge passes over one filled level for every 20 anions, which in oxides usually puts it 0.2 to 0.7 eV under the highest, and with nitrogen can put it further. Its conduction edge passes over up to as many empty levels that are spread over fewer than ten atoms.", "run_times": ["r²SCAN and HSE06 on the channel's crystal in our DFT code (8 atoms): 28 s on 16 vCPUs (AMD EPYC).", "melt, quench and vibrations of the glass with PET-MAD, 6 runs (87 atoms): 873 to 2,507 s each on 4 vCPUs (AMD EPYC, Intel Xeon).", "r²SCAN relaxation of the glass in our DFT code, 6 runs (87 atoms): 126 to 917 s each on 16 vCPUs (AMD EPYC, Intel Xeon).", "levels of the glass in our DFT code, once with HSE06 and twice with dielectric-dependent PBE0, 6 runs (87 atoms): 383 to 683 s each on 16 vCPUs (Intel Xeon).", "melt and quench of the insulator on the channel with PET-MAD, 10 runs (245 atoms): 851 to 1,421 s each on 16 vCPUs (AMD EPYC).", "r²SCAN relaxation of the stack in our DFT code, 10 runs (245 atoms): 299 to 832 s each on 16 vCPUs (AMD EPYC, Intel Xeon)."]}